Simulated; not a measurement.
{"formula": "SrCa2Ga2Al2", "space_group": "R-3m", "property": "optical response and colour of a metal", "method": {"name": "r²SCAN", "program": "dft", "known_error": "In our tests on 21 metals, its reflectance near 633 nm missed the measured one by 4 percentage points in the median, but by 19 to 28 in copper, TiN and AuAl₂, and in an earlier test by 38 in VN."}, "notes": ["The spectrum is that of independent particles, without local fields or spin–orbit coupling. The free electrons' damping isn't calculated, but taken as 0.1 eV. The transitions between bands are smeared by 0.1 eV, and their lifetimes, which would smooth peaks and dips, are left out.", "A reflectance is a flat surface's at normal incidence, and the colour is that of its mirror reflection in daylight. They and ε are means over polarisations. The film is free-standing and has that mean ε, and the sunlight is AM1.5G. The sphere is far smaller than the wavelength, and a value for a range is a mean over photon energy. The dip is the lowest clear local minimum from 390 to 750 nm, and its place is only rough.", "The lowest plasmon is taken as the first energy at which ε₁ rises through zero with an ε₂ under 2, or under 5 if that zero is sharp. The strongest peak of energy loss can lie far higher. Over 8 eV ε₁ often grazes zero, so the plasmon can be many eV wide, and another zero could have counted. Its energy hasn't been tested against measurement."], "caution": "The crystal's structure or ground state is in some doubt; see the notes after the results.", "structure": {"cell": {"a": 4.511, "c": 30.971}, "sites": [["Sr", "3a", 0, 0, 0], ["Ca", "6c", 0, 0, 0.131], ["Ga", "6c", 0, 0, 0.2524], ["Al", "6c", 0, 0, 0.408]], "relaxed_in": "r²SCAN", "starting_structure": "a calculated one from the Alexandria database"}, "values": {"unscreened_plasma_energy_of_free_electrons_eV": 3.14, "least_unscreened_plasma_energy_over_polarisations_eV": 2.55, "polarisation_of_plasmon_and_onset": "across c", "lowest_plasmon_eV": 11.86, "interband_onset_eV": null, "reflectance_percent": {"450 nm": 56, "550 nm": 63, "633 nm": 61, "650 nm": 59}, "permittivity_at_633_nm": {"ε1": 12, "ε2": 39}, "dip_in_reflectance": {"wavelength_nm": 390, "reflectance_percent": 48}, "interband_ε2": {"0.5 eV": 9.7, "0.75 eV": 8.1, "1 eV": 9.2, "1.25 eV": 8.8, "1.5 eV": 9.9, "2 eV": 39, "3 eV": 11, "5 eV": 5.2}, "colour_CIELAB": {"L*": 83, "a*": -2, "b*": 5, "C*": 6}, "sunlight_absorbed_by_an_opaque_piece_percent": 49, "daylight_through_a_10_nm_film_percent": 16, "width_of_hyperbolic_range_eV": 0.0, "absorption_of_a_small_sphere_in_water_um2_per_um3": {"400 to 700 nm": 16, "700 to 1350 nm": 3.4}, "mean_interband_ε2_from_800_to_2500_nm": 9.1}, "ground_state": {"method": "r²SCAN", "program": "dft", "energy_above_hull_meV_per_atom": 82, "magnetic_order": "none"}, "notes_on_the_results": {"notes": ["The free electrons' plasma energy is 3.14 eV (3.4 across c and 2.6 along c). The plasmon is given for light polarised across c, where the crystal conducts best. That polarisation's ε₁ first rises through zero at 0.82 eV, but with an ε₂ of 7.0 that is too damped to count as a plasmon. The lowest zero that is sharp, or has little loss, is the plasmon at 11.86 eV.", "Up to 8 eV, the mean ε₂ of the transitions between bands has a local peak of 39 at 2.0 eV. For light polarised across c, the ε₂ of the transitions between bands is already over 1 at 0.3 eV, the lowest energy that is looked at, so no onset is given. A clear window, in which it stays under 1 just above the plasmon, is looked for only where the plasmon lies under 5 eV.", "Between 0.5 and 5 eV, a small sphere of it in water absorbs with its most prominent peak at 0.80 eV, where its cross-section for each volume is 7.9 μm² per μm³ and ε is −1.1 + 7.5i for the polarisation that absorbs most. By 5 eV that cross-section has risen further, to 97. The sphere's plasmon needs ε₁ near −3.5 and a small ε₂.", "From 0.56 eV to 0.82 eV, ε₁ is negative for one polarisation and positive for another, and that is the widest of several such stretches. But to count as hyperbolic it has to be larger in size than ε₂ in both, and no such range is 0.05 eV wide. Within that stretch it comes nearest at 0.71 eV, where ε is −6.3 + 10i across c and 7.8 + 13i along c.", "The remaining notes are on the crystal's structure and ground state.", "Started from a learned potential's guess instead, DFT relaxes the crystal into another form, with space group R-3m and 29.12 Å³ per atom, which is 21 meV per atom lower, and which the energy above the hull doesn't count."]}, "run_times": {"this_property": ["r²SCAN single point with independent-particle optics (7 atoms, 432 k-points, 99 bands, k·p interpolation between the k-points): 94 s on 4 vCPUs (Intel Xeon)."]}}